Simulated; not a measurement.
{"formula": "TaFe2Al5", "space_group": "I4/mmm", "property": "Bader charges", "method": {"name": "r²SCAN, with Bader's analysis of the density", "program": "our DFT code", "known_error": "In our tests on over 100 crystals, our DFT code's and VASP's mean charges of an element differed by 0.01 e in the median, and by about 0.3 e at most, in perchlorates, where our DFT code's match a calculation with all the electrons."}, "notes": ["Sites are numbered by element in the order of the structure's list, and are given only where an element's atoms differ by 0.05 e or more.", "A Bader charge is not an oxidation state: in a salt it's usually smaller, and in an alloy it also counts how the atoms share the space.", "Our own script averages the atoms' charges, and gives any maximum of the density on a bond between two like atoms of a non-metal or metalloid to those atoms.", "Electrons between the atoms, as in an electride, count as an atom's unless the density has a maximum there.", "The values leave out spin–orbit coupling.", "The remaining notes are on the crystal's structure and ground state.", "r²SCAN puts the magnetic metals Cr, Fe and Co too low in energy beside many of their compounds, so one that has been made can seem unstable, most of all where that element is among its competing phases.", "r²SCAN can give a metal moments that are too large, or that the real one lacks, and can choose the wrong order."], "caution": "The crystal's structure or ground state is in some doubt; see the notes after the results.", "structure": {"cell": {"a": 3.885, "c": 14.912}, "sites": [["Ta", "2a", 0, 0, 0], ["Fe", "4e", 0, 0, 0.247], ["Al", "2b", 0, 0, 0.5], ["Al", "8g", 0, 0.5, 0.1403]], "relaxed_in": "r²SCAN", "starting_structure": "a calculated one from the Alexandria database"}, "values": {"mean_charges_e": {"Ta": -1.16, "Fe": -1.63, "Al": 0.88}, "charges_of_unlike_sites_e": {"Al1": 0.37, "Al2": 1.01}, "mean_basin_volumes_Å3": {"Ta": 23.9, "Fe": 18.2, "Al": 10.4}}, "ground_state": {"method": "r²SCAN", "program": "our DFT code", "energy_above_hull_meV_per_atom": 60, "magnetic_order": "antiferromagnetic", "kind_of_order_is_decided_in_this_method": false}, "notes_on_the_results": {"notes": ["The remaining notes are on the crystal's structure and ground state.", "The magnetic order is undecided, since the lowest states are too close to rank with confidence.", "In its magnetic order, a distortion strains the crystal by up to 1.2%, which is averaged out in the structure that is given."]}, "run_times": {"this_property": ["Our DFT code, r²SCAN single point with Bader charges (16 atoms, 400 k-points, spin-polarised): 45 s on 16 vCPUs (AMD EPYC)."]}}